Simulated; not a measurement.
{"formula": "KO2", "space_group": "P2_1/c", "property": "orbital make-up of the electronic states", "method": {"name": "r²SCAN, with Löwdin's projections of the states", "program": "our DFT code", "known_error": "In our tests on 61 crystals, our DFT code and VASP agreed within 0.05 eV on a centre and 1 point on a share nine times in ten, but another choice of orbitals often changes a share by 10 to 60% of itself, and typically moves a centre by 0.1 eV, or by 0.3 for an early metal's d and 0.7 for a metal's p."}, "notes": ["Our DFT code projects the states on free atoms' orbitals, made orthogonal by Löwdin's method, and our own script averages over energy, so counts and shares are approximate.", "The remaining notes are on the crystal's structure and ground state.", "Where the moments lie on non-metals, the gap in r²SCAN can be far narrower than a hybrid functional's.", "r²SCAN can choose the wrong magnetic order, or give one to a crystal that really has none."], "caution": "The crystal's structure or ground state is in some doubt; see the notes after the results.", "structure": {"cell": {"a": 4.288, "b": 5.485, "c": 8.772, "beta": 101.68}, "sites": [["K", "4e", 0.2423, 0.2314, 0.1237], ["O", "4e", 0.1564, 0.7328, 0.1731], ["O", "4e", 0.3647, 0.7322, 0.0789]], "relaxed_in": "r²SCAN", "starting_structure": "a calculated one from the Materials Project"}, "values": {"filled_shells": null, "shares_of_the_band_edges_percent": null}, "ground_state": {"method": "r²SCAN", "program": "our DFT code", "energy_above_hull_meV_per_atom": 0, "magnetic_order": "ferromagnetic"}, "notes_on_the_results": {"notes": ["A run for this analysis departs from the ground state's: the bands overlap by at least 0.12 eV where they had a gap of 0.13, though this report still divides filled states from empty ones at the valence-band top. So one of the two isn't converged, or they are in different states. For that reason its figures, which follow, don't count as the crystal's values. Filled states per atom, of the shells that this analysis covers, with their centre, and in brackets their mean energies around the 10% and the 90% mark: K 3p, 6.0 electrons at −13.55 eV (−13.73 to −13.36); O 2p, 4.4 electrons at −4.67 eV (−7.21 to −0.54). Energies are from the valence-band top, and states are counted down to −12 eV, or −17 for K 3p. A shell may have gaps between its marks, and a little weight in a distant band can pull either one far out.", "A run for this analysis departs from the ground state's: the bands overlap by at least 0.12 eV where they had a gap of 0.13, though this report still divides filled states from empty ones at the valence-band top. So one of the two isn't converged, or they are in different states. For that reason its figures, which follow, don't count as the crystal's values. States within 0.3 eV of the valence-band top: 97% O 2p and 3% in other orbitals. The highest filled state itself is 98% O 2p. States within 0.3 eV of the conduction-band bottom: 98% O 2p. The lowest empty state itself is 98% O 2p. The analysis covers only O 2p, so any other shell, such as the s of K, counts among the other orbitals, however large its part. The other spin's edge lies 0.62 eV below the top and 4.52 eV above the bottom. The top and the bottom have the same spin.", "The remaining notes are on the crystal's structure and ground state.", "The crystal's relaxation moved far from the starting structure.", "The gap depends on the magnetic order: on the k-points of the final runs in r²SCAN, an order with opposed spins at +3.4 meV per O has a gap about 0.3 eV wider than the given order's."]}, "run_times": {"this_property": ["Our DFT code, r²SCAN single point with density of states, 2 runs (12 atoms, 910-point k-mesh for the density of states, spin-polarised): 46 s (168 k-points) and 76 s (400 k-points) on 16 vCPUs (AMD EPYC)."]}}